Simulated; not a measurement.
{"what": "The passage of one Al atom through graphene with no defect.", "series": ["Metals through graphene with no defect (the metal changes)", "Al through graphene with no defect, under biaxial tension (the strain changes)", "Al through openings in graphene (the opening changes)", "Al through sheets with no defect (the sheet changes)"], "method": "Plane-wave PAW DFT in our DFT code, with a smooth cutoff about 390 eV, Gaussian smearing of 0.05 eV, a dipole correction and a search for lower electronic states at each minimum and top. Structures, and every value that names no other method, are from r²SCAN+rVV10 on a shifted 2×2 k-mesh, at its own lattice constant. The values of HSE06+rVV10, rev-vdW-DF2, RPBE are single points at those structures, and not their own minima or saddles. HSE06's rVV10 has our DFT code's own fitted damping. RPBE has no dispersion. Each value under energies includes the change that r²SCAN+rVV10 gave on a shifted 4×4 k-mesh. The periodic cell is neutral, with one guest, and the sheet free-standing, with no substrate, metal film or field. Energies are static, with no zero-point or thermal terms, and with collinear spin and no spin–orbit coupling.", "search": "The learned potential PET-MAD-S 1.6 proposed the structures: it dropped the atom on up to ten spots of each face (or of one, where they're alike) and put it at 16 random places in the sheet, all within 2.3 Å of the cell's middle, and relaxed 9 ways through, of which 2 had their minima relaxed in DFT. The minima and tops given here were then relaxed in r²SCAN+rVV10, with every atom free and the cell fixed, the tops by a climbing elastic band. The atom was also dropped on any of the usual sites that those lacked in r²SCAN+rVV10 itself. The path is the lowest over all those hops, which may be joined through copies by symmetry. Hops that looked far lower than the highest weren't climbed. No path was tried on which the atom stays behind in place of one of the sheet's, so a lower route may exist.", "lab_check": "The barriers are unchecked, as we found no measured one for a metal's passage through a known opening. Against related measurements, mostly on supported sheets or bulk crystals, r²SCAN+rVV10 missed two of our marks. Taking a top under the free atom's energy plus 0.3 eV as passable, it gave 4 of 5 reported outcomes (3 of them inferred with DFT's help), but not the only one that was blocked, Au at bilayer silica. For K on graphene it gave a binding 46% (0.46 eV) stronger, and a height just over 7% lower, than those on graphite, against marks of 25% and 7%. It met our marks on 6 bond lengths in graphene's holes (1.2% off on average; 4 are EXAFS fits of N-doped carbon powders) and on adatoms' sites and magnetism (5 of 6 right, but not Co's site).", "known_errors": "The search can miss a lower path or minimum. A second one, with other random starts and twice the effort, moved 5 of 58 random cases' barriers by over 0.1 eV: one down by 0.4 eV (53%), and four up by 8 to 14%. Another learned potential led DFT to a barrier over 0.1 eV lower in 2 of 27 (by 4 to 5%), and to such a deeper minimum in 1 of 28 (by 7% of its binding). Cells about twice as large moved 10 barriers by 0.05 eV on average (1.5% of their mean, but 45% of the smallest), and their binding energies by up to 7%, though the cases that depend most on the k-mesh weren't among them. In 4 cases VASP, on the same structures, differed by up to 0.02 eV in the barrier (at most 8%) and up to 0.13 eV in the binding energy (29% of that one).", "definitions": "A minimum counts if the guest has pulled none of the sheet's atoms from its place, or else only where no other was found. A landing is the lowest such one that an atom dropped from that side relaxed into, which can lie within the sheet, or at which the proposed paths stopped at over 0.5 Å from the middle on that side, if the way from there has the same top. A barrier is the path's top over that landing, so it leaves out the energy to get away again afterwards. The binding energy is the free atom's and the empty sheet's, less that of the deepest minimum that counts, which needn't lie on the path. A height is over the sheet's middle plane, as that lies about the atom. The solid metal is fcc Al.", "doubts": ["Some of these results are doubtful; see the notes after them."], "empty_sheet": {"cell": "C72", "unstrained_lattice_constant_A": 2.455, "faces_are_alike": true, "widest_straight_channel_radius_to_the_nuclei_A": 1.42, "buckling_A": 0.02, "cell_moment_muB": {"r²SCAN+rVV10": 0.0, "HSE06+rVV10": 0.0, "rev-vdW-DF2": 0.0, "RPBE": 0.0}, "work_function_of_the_upper_face_eV": 4.26}, "free_atom_moment_muB": {"r²SCAN+rVV10": 1.0, "HSE06+rVV10": 1.0, "rev-vdW-DF2": 1.0, "RPBE": 1.0}, "energies": {"barrier_from_above_eV": {"r²SCAN+rVV10": 8.5, "HSE06+rVV10": 9.14, "rev-vdW-DF2": 8.41, "RPBE": 8.01}, "binding_energy_eV": {"r²SCAN+rVV10": 1.07, "HSE06+rVV10": 1.14, "rev-vdW-DF2": 1.14, "RPBE": 0.65}, "top_over_the_free_atom_eV": {"r²SCAN+rVV10": 7.43, "HSE06+rVV10": 8.01, "rev-vdW-DF2": 7.26, "RPBE": 7.36}, "deepest_minimum_over_the_solid_metal_eV": {"r²SCAN+rVV10": 2.66}, "top_over_the_solid_metal_eV": {"r²SCAN+rVV10": 11.16}}, "agreement": {"barrier_from_above": "The 4 functionals span 1.13 eV (13% of r²SCAN+rVV10's value), and agree on the sign.", "binding_energy": "The 4 functionals span 0.49 eV (46% of r²SCAN+rVV10's value), and agree on the sign.", "top_over_the_free_atom": "The 4 functionals span 0.75 eV (10% of r²SCAN+rVV10's value), and agree on the sign."}, "rates": {"about": "log₁₀ of the passages a second of an atom at the upper landing, by Arrhenius's law with an assumed, and not calculated, attempt frequency of 10¹³ per second. It leaves out getting away on the far side, and the atom's leaving by easier ways.", "at_100_C": {"r²SCAN+rVV10": -101.8, "HSE06+rVV10": -110.4, "rev-vdW-DF2": -100.6, "RPBE": -95.2, "spread_in_decades": 15.3}, "at_400_C": {"r²SCAN+rVV10": -50.6, "HSE06+rVV10": -55.4, "rev-vdW-DF2": -50.0, "RPBE": -47.0, "spread_in_decades": 8.5}}, "landing_from_above": {"height_A": 2.08, "nearest_neighbours_A": {"C": [2.53, 2.53, 2.53, 2.54, 2.54, 2.54]}, "guest_hirshfeld_moment_muB": 0.0, "guest_bader_charge_e": 0.84, "largest_move_of_a_sheet_atom_A": 0.06, "cell_moment_muB": {"r²SCAN+rVV10": 0.0, "HSE06+rVV10": 0.84, "rev-vdW-DF2": 0.0, "RPBE": 0.0}, "about_the_moments": "On so coarse a k-mesh a hybrid can give a sheet with little or no gap a false moment.", "work_function_of_the_upper_face_eV": 3.46}, "top_of_the_path": {"height_A": -1.32, "nearest_neighbours_A": {"C": [1.89, 1.9, 2.0, 2.07]}, "guest_hirshfeld_moment_muB": 0.4, "guest_bader_charge_e": 2.03, "sheet_bonds_opened": ["C–C from 1.42 to 2.71 Å", "C–C from 1.42 to 2.49 Å"], "largest_move_of_a_sheet_atom_A": 1.97, "cell_moment_muB": {"r²SCAN+rVV10": 1.0, "HSE06+rVV10": 1.0, "rev-vdW-DF2": 1.0, "RPBE": 1.0}, "work_function_of_the_upper_face_eV": 4.46, "energy_of_bending_the_sheet_alone_eV": 12.76}, "path": {"about": "From above to below, in r²SCAN+rVV10, without the finer mesh. Energies count from the landing from above, and the images' include the smearing's entropy.", "steps": [{"minimum_eV": 0.0, "height_A": 2.08, "nearest_neighbours_A": {"C": [2.53, 2.53, 2.53, 2.54, 2.54, 2.54]}}, {"hop": "climbed", "top_eV": 8.31, "images_height_A": [2.08, 2.12, 1.39, 0.65, -0.11, -1.32, -2.05, -2.19, -2.08], "images_eV": [0.0, 0.33, 6.29, 6.56, 7.16, 8.33, 3.35, 0.36, 0.0], "images_cell_moment_muB": [0.0, 0.0, 1.0, 1.0, 1.0, 1.0, 1.0, 0.0, 0.0]}, {"minimum_eV": 0.0, "height_A": -2.08, "nearest_neighbours_A": {"C": [2.53, 2.53, 2.53, 2.54, 2.54, 2.54]}}], "higher_paths_tops_eV": [8.84]}, "structures": {"about": "Cartesian positions in Å, from r²SCAN+rVV10, of the guest and of 24 of the sheet's atoms about its way.", "cell": [[14.728, 0.0, 0.0], [-7.364, 12.755, 0.0], [0.0, 0.0, 14.0]], "empty": ["C 0.00 1.42 0.00", "C 1.23 0.71 0.01", "C -1.23 3.54 0.00", "C 0.00 2.83 0.00", "C 2.45 -2.83 0.00", "C 1.23 -0.71 0.01", "C 2.45 -1.42 0.01", "C 2.45 1.42 0.01", "C 3.68 0.71 0.01", "C 1.23 3.54 0.00", "C 2.45 2.83 0.01", "C 3.68 -0.71 0.01", "C -3.68 0.71 0.00", "C -2.45 -2.83 0.00", "C -1.23 -3.54 0.00", "C -3.68 -0.71 0.00", "C -2.45 -1.42 0.00", "C -2.45 1.42 0.00", "C -1.23 0.71 0.00", "C -2.45 2.83 -0.01", "C 0.00 -2.83 0.01", "C 1.23 -3.54 0.00", "C -1.23 -0.71 0.00", "C 0.00 -1.42 0.01"], "landing_from_above": ["Al 0.01 0.01 2.05", "C 0.00 1.43 -0.04", "C 1.24 0.71 -0.04", "C -1.23 3.55 -0.01", "C 0.00 2.85 -0.02", "C 2.46 -2.84 -0.02", "C 1.24 -0.71 -0.04", "C 2.46 -1.42 -0.02", "C 2.46 1.42 -0.01", "C 3.69 0.71 0.00", "C 1.23 3.55 -0.01", "C 2.46 2.84 0.00", "C 3.69 -0.71 0.00", "C -3.69 0.71 0.00", "C -2.46 -2.84 -0.02", "C -1.23 -3.55 -0.02", "C -3.69 -0.71 0.00", "C -2.46 -1.42 -0.02", "C -2.46 1.42 -0.02", "C -1.24 0.71 -0.04", "C -2.46 2.84 -0.01", "C 0.00 -2.85 -0.03", "C 1.23 -3.55 -0.02", "C -1.24 -0.71 -0.04", "C 0.00 -1.43 -0.05"], "top_of_the_path": ["Al -0.18 0.19 -1.99", "C 0.29 1.45 -0.66", "C 1.41 0.74 -0.21", "C -1.20 3.50 -0.47", "C 0.09 2.82 -0.40", "C 2.50 -2.84 0.06", "C 1.39 -0.72 -0.31", "C 2.53 -1.43 0.13", "C 2.55 1.43 0.23", "C 3.74 0.71 0.44", "C 1.27 3.54 0.00", "C 2.50 2.85 0.21", "C 3.72 -0.71 0.41", "C -3.81 0.71 -0.33", "C -2.49 -2.85 -0.38", "C -1.21 -3.50 -0.45", "C -3.82 -0.72 -0.24", "C -2.70 -1.48 -0.68", "C -2.73 1.44 -0.93", "C -2.02 0.59 -1.79", "C -2.49 2.83 -0.58", "C 0.08 -2.79 -0.56", "C 1.27 -3.52 -0.17", "C -2.00 -0.71 -1.56", "C 0.30 -1.42 -0.89"]}, "notes_on_the_results": {"doubts": ["The finer k-mesh moved r²SCAN+rVV10's binding energy from 0.87 to 1.07 eV, so it probably depends on the cell's size too."]}, "run_times": ["relaxation with r²SCAN+rVV10 in our DFT code (2 atoms): 4 s on 8 vCPUs (AMD EPYC).", "starting structures, relaxed by the learned potential PET-MAD-S 1.6 (72 atoms): 62 s on 4 vCPUs (AMD EPYC).", "r²SCAN+rVV10 relaxations in our DFT code, with searches for lower electronic states, 6 runs (72 to 73 atoms): 69 to 129 s each on 16 vCPUs (AMD EPYC).", "a search for resting places and paths, by the learned potential PET-MAD-S 1.6 (73 atoms): 609 s on 8 vCPUs (Intel Xeon).", "r²SCAN+rVV10 climbing elastic band in our DFT code, with a search for lower electronic states at its top, 4 runs (73 atoms): 259 to 1,251 s each on 16 vCPUs (AMD EPYC).", "single points in our DFT code, with searches for lower electronic states, by r²SCAN+rVV10, rev-vdW-DF2, RPBE, 4 runs (1 to 73 atoms): 145 to 309 s each on 16 vCPUs (AMD EPYC).", "HSE06+rVV10 single point in our DFT code, started from r²SCAN+rVV10's, with searches for lower electronic states, 3 runs (1 to 73 atoms): 23 to 35 s each on one H200.", "single points in our DFT code, with searches for lower electronic states, by r²SCAN+rVV10 (72 atoms): 114 s on 16 vCPUs (AMD EPYC).", "HSE06+rVV10 single point in our DFT code, started from r²SCAN+rVV10's, with searches for lower electronic states (72 atoms): 30 s on one H100.", "r²SCAN+rVV10 relaxation of the solid metal in our DFT code (1 atoms): 6 s on 8 vCPUs (AMD EPYC)."]}